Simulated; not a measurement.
{"formula": "PbF2", "space_group": "Fm-3m", "property": "sound speeds, the Debye temperature, and rough estimates of the thermal conductivity", "method": {"name": "Christoffel's equation for sound, starting from the crystal as relaxed in BEEF-vdW", "program": "VASP 6.6.1", "run_in": "BEEF-vdW", "by_quantity": ["Debye temperature, longitudinal speed of sound, transverse speed of sound: BEEF-vdW, from the elastic constants"], "in_general": "The elastic constants, from strained cells in the ground state's own method, give the speeds and the Debye temperature. Cahill's model gives the conductivity of a glass, and Slack's formula a rough one for the crystal, with no scattering calculated and the anharmonicity guessed from Poisson's ratio. In our test on 51 measured crystals, with r²SCAN's elastic constants, Slack's was typically off by a factor of 2.6, either way. The ground state's own program gives the stresses. Our own scripts fit the elastic constants to them, and apply the published formulas."}, "structure": {"cell": {"a": 6.06}, "sites": [["Pb", "4a", 0, 0, 0], ["F", "8c", 0.25, 0.25, 0.25]], "relaxed_in": "BEEF-vdW", "starting_structure": "a measured one from the Crystallography Open Database"}, "values": {"longitudinal_sound_speed_of_a_polycrystal_in_km/s": 3.5, "shear_sound_speed_of_a_polycrystal_in_km/s": 1.73, "Debye_mean_of_the_sound_speeds_in_km/s": 1.94, "highest_sound_speed_in_any_direction_in_km/s": 3.63, "lowest_sound_speed_in_any_direction_in_km/s": 1.61, "acoustic_impedance_of_a_polycrystal_in_MRayl": 25.6, "Debye_temperature_from_the_elastic_constants_in_K": 218, "least_lattice_thermal_conductivity_at_300_K_by_Cahill's_model_in_W/(m_K)": 0.53, "lattice_thermal_conductivity_at_300_K_by_Slack's_formula_in_W/(m_K)": 2.6}, "notes_on_the_results": {"notes": ["Sound, from the elastic constants by VASP's BEEF-vdW: in a polycrystal 3.50 km/s lengthwise and 1.73 in shear, from a bulk modulus of 60.7 GPa, a shear modulus of 21.8 GPa and a density of 7.32 g/cm³. Its acoustic impedance is 25.6 MRayl.", "The three waves' speeds in km/s are 3.63, 1.61 and 1.61 along a. Over all directions they range from 1.61 to 3.63.", "Debye temperature: 218 K, from a mean speed of 1.94 km/s, which is over the single crystal's directions and weights the slowest waves most.", "Cahill's model gives 0.53 W/(m K) at 300 K for the conductivity that its lattice would have as a glass, which is roughly the least that it could have.", "Slack's formula gives 2.6 W/(m K) at 300 K, for 3 atoms in the primitive cell and a Grüneisen parameter of 2.05, which is only guessed from Poisson's ratio, 0.34. No scattering of phonons was calculated."]}, "run_times": {"this_calculation": ["The learned potential PET-OMat, finite-difference Hessian to precondition DFT's relaxation, 2 runs (3 atoms): 9 s each on 4 vCPUs (AMD EPYC).", "VASP, BEEF-vdW relaxation in a fixed cell for the elastic constants, 2 runs (3 atoms, 7×7×7 k-mesh, 3 steps): 62 to 63 s each on 16 vCPUs (AMD EPYC).", "Together these used 35 vCPU-minutes."]}}